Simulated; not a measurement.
{"material": "amorphous Sb₂₉Ge₂₈Si₆S₃₇", "nominal_atomic_percent": {"Ge": 28.0, "S": 37.0, "Sb": 29.0, "Si": 6.0}, "how_its_cells_were_made": "A learned potential (a NEP) cooled 6 melts of about 100 atoms (starting temperature 1200 K) at 0.7 K/ps, under 0.3 GPa, and another, PET-MAD, annealed them. VASP, in r²SCAN+rVV10 without spin, then relaxed each glass's atoms and volume at 0 K. The melts were cooled under a load, which was chosen to bring six trial glasses near their measured densities. So fast a quench leaves more disorder than a real glass has, and the composition may really crystallise or unmix.", "cell": "Number 2 of 6. One cell's values scatter about the glass's.", "atoms_in_the_cell": {"Ge": 29, "S": 38, "Sb": 30, "Si": 6}, "structure": {"method": "A learned potential's quench, last relaxed in r²SCAN+rVV10 by our DFT code.", "cubic_cell_side_angstrom": 13.995, "positions_angstrom": {"Ge": [[11.41, 11.01, 5.34], [5.49, 3.98, 12.84], [6.05, 11.98, 9.3], [6.88, 13.52, 7.56], [9.83, 8.42, 11.18], [7.8, 13.17, 0.04], [11.68, 13.71, 7.4], [0.67, 9.52, 4.04], [3.63, 8.23, 9.22], [6.34, 6.19, 7.0], [3.67, 7.0, 4.91], [8.3, 4.83, 2.21], [11.07, 11.05, 13.76], [3.57, 5.9, 10.06], [3.59, 3.9, 7.17], [0.43, 1.24, 13.1], [9.08, 2.42, 11.85], [11.47, 13.5, 0.28], [11.8, 6.93, 10.46], [9.25, 10.18, 2.3], [2.97, 11.21, 10.96], [11.07, 8.4, 2.5], [9.53, 12.5, 3.32], [6.44, 7.83, 0.67], [3.94, 3.41, 4.75], [5.45, 8.46, 7.58], [1.79, 3.53, 3.49], [7.17, 9.74, 8.87], [9.8, 12.37, 10.62]], "S": [[3.41, 11.46, 2.6], [0.75, 13.34, 8.85], [7.96, 1.49, 9.95], [5.82, 12.64, 5.68], [6.18, 12.85, 11.39], [11.24, 5.02, 11.62], [11.09, 10.44, 11.51], [6.28, 13.39, 1.99], [4.15, 9.26, 11.14], [2.62, 0.23, 6.22], [9.49, 13.98, 1.57], [0.06, 2.06, 11.01], [4.68, 2.2, 11.15], [9.24, 9.86, 8.0], [7.63, 8.74, 10.84], [9.51, 7.56, 13.28], [1.81, 3.01, 8.2], [7.97, 3.04, 3.37], [2.74, 6.03, 6.81], [4.87, 1.52, 3.95], [4.24, 7.95, 1.81], [4.06, 5.76, 12.24], [1.74, 9.63, 0.23], [8.92, 10.51, 0.1], [7.25, 1.56, 13.24], [13.92, 13.08, 12.38], [11.83, 12.55, 3.75], [9.99, 4.48, 0.67], [3.86, 11.83, 8.79], [10.07, 13.77, 12.43], [5.61, 1.43, 7.41], [6.48, 5.49, 1.09], [12.54, 9.55, 0.78], [5.2, 10.68, 13.96], [3.48, 13.4, 13.62], [7.85, 4.71, 11.72], [11.58, 13.88, 9.7], [12.54, 11.63, 7.16]], "Sb": [[11.66, 5.07, 4.35], [2.49, 5.07, 1.38], [2.88, 0.72, 8.66], [9.02, 6.23, 6.72], [12.89, 2.25, 1.03], [2.78, 1.63, 0.38], [12.83, 5.88, 8.16], [12.89, 1.88, 6.38], [1.97, 10.67, 6.13], [1.35, 6.93, 3.38], [5.54, 4.45, 8.87], [1.0, 1.11, 2.65], [7.2, 8.85, 3.17], [11.47, 3.3, 8.44], [12.32, 8.61, 4.89], [12.72, 6.17, 2.02], [9.19, 13.85, 6.31], [0.03, 7.8, 11.73], [8.74, 11.04, 5.84], [9.14, 3.34, 6.64], [4.48, 9.53, 5.36], [1.22, 8.71, 8.07], [0.07, 4.73, 13.87], [10.68, 2.42, 4.36], [9.08, 6.84, 3.85], [0.42, 10.27, 10.24], [0.87, 5.38, 10.32], [0.39, 11.03, 1.76], [5.73, 5.38, 4.43], [0.41, 4.96, 5.32]], "Si": [[3.64, 9.84, 1.15], [4.67, 0.43, 5.75], [4.68, 12.43, 1.1], [6.41, 1.02, 11.32], [13.63, 0.05, 10.48], [9.52, 5.48, 12.81]]}}, "density": {"method": "The volume that VASP's r²SCAN+rVV10 gave after the learned potential's quench.", "known_error": "It was about 4% under the measured density in 32 chalcogenide glasses and films.", "g_per_cm3": 4.33}, "thermal_conductivity": {"method": "Calculated by the harmonic theory of Allen and Feldman, in r²SCAN+rVV10 without spin, by our plane-wave PAW DFT code. That relaxed the cell's atoms again at its volume, to 0.003 eV/Å, and found its force constants by perturbation theory, at 300 eV and Γ. They were interpolated to 4×4×4 wavevectors. The long-ranged forces of the Born charges are left out in this cell, where the filled and empty levels at that k-point, which may be a defect's, lie within 0.5 eV, and the levels there are smeared by 0.05 eV. A mode's diffusivity sums its couplings to the others by the heat flux, and we gave that sum's delta function a Gaussian's standard deviation of 0.49 meV, which is four spacings of the lower half of the modes. The modes have Bose–Einstein statistics, and the structure is frozen at every temperature. Anharmonicity, the long free paths of sound waves, any electrons' heat and a film's interfaces are left out.", "known_error": "It usually reads low, and it failed its check on changes. For about 35 chalcogenide glasses and films at room temperature, it gave a median of about 0.75 of the measured value, and 0.6 to 1.15 for eight in ten. Most bulk selenides read about 0.7, as did Ge₂Sb₂Te₅, the best-measured film, while one laboratory's films and two Te-rich glasses mostly read high. It followed the changes among bulk Ge–Ga–Se glasses, but among like tellurides it did worse than assuming none. Other temperatures are unchecked, and many such glasses soften or crystallise below 600 K.", "at_300_k_w_per_m_k": 0.172, "along_x_y_and_z_at_300_k_w_per_m_k": [0.18, 0.183, 0.152], "by_temperature_w_per_m_k": {"100 K": 0.151, "150 K": 0.163, "200 K": 0.168, "250 K": 0.17, "300 K": 0.172, "400 K": 0.173, "500 K": 0.174, "600 K": 0.174}}, "run_times": ["r²SCAN+rVV10 relaxation, perturbation theory and Allen–Feldman sums in our DFT code (103 atoms): 668 s on 16 vCPUs (AMD EPYC)."]}